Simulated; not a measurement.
{"defect": "a vacancy of O", "passivant": "F", "place": "1.5 Å into the amorphous Si₄O₅N₂ from interface 1, Si(001) under Si₄O₅N₂", "stack": "Si₄O₅N₂ on Si(001)", "series": ["the passivants of one O vacancy (at O231, a vacancy of O) in a stack of Si₄O₅N₂ on Si(001), by the passivant", "F at the O vacancy of amorphous Si₄O₅N₂ in a stack of Si₄O₅N₂ on Si(001), by its depth at interface 1, Si(001) under Si₄O₅N₂"], "model": "The clean cell has 236 atoms and is 11.5 × 11.5 Å in the plane. It repeats 18 Å of Si and 11 Å of amorphous Si₄O₅N₂, with no vacuum. In the plane the Si has r²SCAN's lattice constant (a = 5.444 Å). The film is one small, fully bonded network of about 2.4 g/cm³, which stands in for the glass. The channel's atoms with one, two and three bonds to O or N number 4, 4 and 1 at interface 1, and 4, 5 and 3 at interface 2. The cell is one of 48 networks that were annealed by switching bonds under a model of springs, with six H atoms on chosen sorts of site. The learned potential PET-MAD relaxed the lowest, and r²SCAN chose among eight for a low energy, a clean gap, a small field in the channel and a usual density. The cell was aged until 47 anneals and pushes with PET-MAD proposed nothing that r²SCAN put 0.01 eV lower. r²SCAN then relaxed its atoms and its period. A real interface has many local structures, and this is only one.", "method": "Plane-wave PAW DFT in our DFT code, with waves that fade out about a cutoff of 510 eV and end at 561, the one k-point (¼, ¼, ¼) and 0.01 eV of Gaussian smearing. The meta-GGA r²SCAN and the screened hybrid HSE06 each relaxed all the atoms, at a fixed lattice. The learned potential PET-MAD, which knows no charge, relaxed 48 starts of the bare defect and 50 with the passivant, and proposed their forms. Rough neutral single points, and then the relaxed states' orbitals, suggested which charges could be stable with the Fermi level between about -1.6 and 2.7 eV on HSE06's scale below. No charge past ±4 was tried, nor past ±2 in a cell that differs from the clean one only by an O atom or an added H. r²SCAN relaxed the likeliest forms, and any that were built by rule, with the charge +2 or 0 when bare and +1, 0 or −1 with the passivant. In each charge that the bare defect or the passivated one held, it also relaxed any new form among the lowest two that another learned potential found from those forms and 32 or more distortions. For the bare and the passivated defect that search had two rounds, whose starts and forms are counted together, repeats included. The second had more and other distortions, and handed up to twice as many forms to r²SCAN. HSE06 relaxed the lowest of them, and further starts. Each charge's lowest state was then solved again with a free spin and a search for lower electronic states. A charge counts only if it stays at the defect, and its periodic images are removed by this study's own solution of Komsa and Pasquarello's model for layered dielectrics. The single points are only of the charges that HSE06 holds. So small a cell can't show a shallow level. A layer's band edges are calculated apart, in the same functional on a k-mesh, and lined up by the potential at its inner atoms. They are the bulk material's, and lack a thin layer's confinement, though a monolayer's are those of the lone sheet. A crystal's have r²SCAN's shift from spin–orbit coupling, which nothing else has, and a glass's lie in the tails of its bands. No energy has vibrations or temperature.", "known_errors": "Against 10 measured activation energies of H₂'s reaction with dangling bonds and of the H's loss, with zero-point terms, HSE06 was 0.35 eV off on average (16% of their size). That missed our marks, but beat predicting no change between like cases. The others' mean misses were: HISS 0.36 eV (17%), r²SCAN 0.39 eV (18%). At the Si and Ge of a channel, its barriers counted from H₂ in the gas were on average 0.33 eV too low (21%), and its energies to free an H atom 0.48 eV too high (18%). Some of the measured barriers count from H₂ dissolved in the oxide, which could move that first error by 0.1 eV (6%) either way. Those are all in Si, SiGe, SiC or SiO₂, and no other material's, passivant's or step's energy was checked. r²SCAN's anharmonic X–H stretches were on average 2.6% from 12 measured ones, some of them on free surfaces. That failed our check, as it did no better between like cases than predicting no change. Against 10 measured levels of dangling bonds at Si and SiC under SiO₂, HSE06 was 0.58 eV off on average (28% of the gap). That failed our check, as it did no better between like cases than predicting no change. On Si its +1/0 levels were on average 0.31 eV too low (28%), and its 0/−1 levels 0.13 eV too high (12%). On SiC those of a C adatom over a second-layer C, which may not be the measured centre, were 2.01 eV too high (62%). Against 46 measured levels of main-group defects in bulk crystals, placed in the middle of such stacks' channels, HSE06 gave a value for 43, and was 0.13 eV off on average (7% of the gap). That missed our marks, but beat predicting no change between like cases. Against 24 measured levels of transition metals placed likewise, HSE06 was 0.18 eV off on average (13% of the gap). That passed our check. Against 9 measured levels in insulators, which are less surely assigned, HSE06 gave a value for 7, and was 0.54 eV off on average (8% of the insulator's calculated gap), mostly too low. That missed our marks, but beat predicting no change between like cases. Against 36 measured valence offsets at insulators, HSE06 was 0.73 eV off on average (36% of their size), mostly too low. That missed our marks, but beat predicting no change between like cases. HSE06's isotropic hyperfine couplings were a median of 22% from 9 measured ones. That missed our marks, but beat predicting no change between like cases. A 4×4 k-mesh moved r²SCAN's formation energies of seven defects by up to 0.03 eV (about 1%) in a stack on Si that is 12 Å wide, and a Si vacancy's by 0.18 eV (about 5%) in one of 11 Å. The search for forms had one round unless the method says two, and it can miss a lower one, above all in a glass. After one round, a harder search put some charge over 0.1 eV lower in r²SCAN in 18 of 70 random defects, by 0.55 eV on average (19% of those formation energies) and up to 1.3. After two, a third round did so in 8 of 50 others, by 0.47 eV on average (23% of those formation energies) and up to 1.0. A state with fewer than two unpaired electrons had our DFT code's light search for lower electronic states, and its standard one lowered none of 180 such states. In 139 defects, VASP's r²SCAN levels on the same structures differed by 0.02 eV on average (0.8% of the first layer's HSE06 gap). In 73 cases drawn at random, a wider search from another seed found a passivated form over 0.1 eV lower in r²SCAN for 21, by up to 3.44 eV (74% of its binding energy). In 69 cases, VASP's r²SCAN binding energy on the same structures differed by 0.03 eV on average (0.5%).", "notes": ["In HSE06's charge 0 the passivant has left the defect's own atoms, and bonds to Si115.", "In HSE06's charge −1 the passivant has left the defect's own atoms, and bonds to Si115.", "The lone interstitial: In HSE06's charge −1 it brings the new bond Si171–F237.", "Bare: Other charges were tried only in r²SCAN, which gave none that HSE06 took up. This cell can't show a shallow level.", "Bare: The defect may have further levels in its own layer's wider gap, since a charge whose orbital lies in the bands of Si can't be kept on it here.", "With the passivant: In HSE06's charge 0 the defect's rebonding has left Si106 short of a bond, about 4 Å away and 2.6 Å into the Si from interface 1, Si(001) under Si₄O₅N₂. In charge 0 an unpaired electron is centred there. A carrier on such an atom counts as staying at the defect, but the place given and the model of the images don't follow it there. ", "With the passivant: The defect may have further levels in its own layer's wider gap, since a charge whose orbital lies in the bands of Si can't be kept on it here.", "With the passivant: At a level outside the gap of Si, one of the two charges would in time give its carrier to those bands. It stays at the defect here, since this thin cell's gap is wider or its own atoms hold it."], "conventions": "Edges, levels and orbitals count from each functional's own valence edge of Si, where that layer comes nearest to the bare defect, though a lone interstitial inside that layer counts from the edge at its own place. A built-in field makes that edge vary with depth, which moves any energy that changes the charge. A binding energy is what it takes to remove the passivant, and a reaction energy is negative where passivation gives energy off. An energy at an edge or at mid-gap has the Fermi level there in Si, and each defect in its lowest held charge. Atoms keep their numbers in the clean stack, added ones follow those, and z runs across the layers. Each near atom is at its periodic image nearest the defect, so a bond may cross the cell's edge. An IAO charge is an atom's charge in our DFT code's intrinsic atomic orbitals.", "band_edges_eV": {"HSE06": {"Si": {"valence": 0.0, "conduction": 1.13}, "amorphous Si₄O₅N₂": {"valence": -2.45, "conduction": 3.56}}, "HISS": {"Si": {"valence": 0.0, "conduction": 1.41}, "amorphous Si₄O₅N₂": {"valence": -2.77, "conduction": 4.09}}, "TASK": {"Si": {"valence": 0.0, "conduction": 1.0}, "amorphous Si₄O₅N₂": {"valence": -2.33, "conduction": 4.29}}, "r²SCAN": {"Si": {"valence": 0.0, "conduction": 0.76}, "amorphous Si₄O₅N₂": {"valence": -2.05, "conduction": 2.99}}, "G₀W₀ from HSE06, in the bulk crystal, on HSE06's scale, with no like correction to the defect's levels": {"known_error": "G₀W₀'s edges aren't shown to be better than the hybrids'.", "Si": {"valence": -0.55, "conduction": 0.86}}}, "binding_energy_eV": {"against a free F atom": {"with both in charge 0": {"HSE06": 3.7, "HISS": 3.8, "r²SCAN": 4.06}, "at the valence edge": {"HSE06": 4.83, "HISS": 5.21, "r²SCAN": 4.81}, "at mid-gap": {"HSE06": 4.27, "HISS": 4.51, "r²SCAN": 4.43}, "at the conduction edge": {"HSE06": 4.39, "HISS": 4.54, "r²SCAN": 4.59}}, "against interstitial F, as found at one place 4.7 Å into the amorphous Si₄O₅N₂": {"at the valence edge, where HSE06 gives that the charge −1": {"HSE06": 1.91, "r²SCAN": 1.3}, "at mid-gap, where HSE06 gives that the charge −1": {"HSE06": 0.78, "r²SCAN": 0.54}, "at the conduction edge, where HSE06 gives that the charge −1": {"HSE06": 0.34, "r²SCAN": 0.32}}}, "reaction_energy_at_mid-gap_eV": {"exchanging atoms with F₂ molecules": {"HSE06": -3.49, "HISS": -3.86, "r²SCAN": -3.58}, "from HF, giving off 1/2 H₂": {"HSE06": -0.59, "HISS": -0.82, "r²SCAN": -0.76}}, "effect on the gap of Si": {"bare, it is neutral across the gap; with the passivant, it has a deep level in the gap": ["HSE06", "HISS", "TASK", "r²SCAN"]}, "lowest_held_charges_as_the_Fermi_level_rises_through_that_gap": {"bare": {"HSE06": ["0"], "HISS": ["0"], "TASK": ["0"], "r²SCAN": ["0"]}, "passivated": {"HSE06": ["+1", "−1"], "HISS": ["+1", "−1"], "TASK": ["+1", "−1"], "r²SCAN": ["+1", "−1"]}}, "charge_transition_levels_eV": {"bare": "No deep level was found.", "passivated": {"+1/0, which are never the lowest together in HSE06": {"HSE06": 1.13, "HISS": 1.41, "TASK": 1.18, "r²SCAN": 0.75}, "+1/−1": {"HSE06": 0.78, "HISS": 1.04, "TASK": 0.67, "r²SCAN": 0.49}, "0/−1, which are never the lowest together in HSE06": {"HSE06": 0.43, "HISS": 0.67, "TASK": 0.17, "r²SCAN": 0.23}}}, "agreement_of_the_functionals": {"spread_of_the_binding_energy_at_mid-gap": "0.24 eV, or 6% of HSE06's binding energy", "all_give_the_reaction_with_the_elements_one_sign": true}, "bare_at_mid-gap_in_HSE06": [{"charge": "0", "net_spin_moment_mu_B": 0, "atoms": [{"atom": "Si178", "bonds_angstrom": {"N128": 1.719, "N136": 1.724, "N131": 1.733, "Si176": 2.43}, "bond_angles_degrees": [90.7, 104.0, 104.8, 109.3, 110.6, 133.8], "iao_charge": 1.08, "iao_charge_in_the_clean_stack": 1.58}, {"atom": "Si176", "bonds_angstrom": {"O191": 1.684, "O206": 1.694, "N135": 1.751, "Si178": 2.43}, "bond_angles_degrees": [90.7, 110.2, 110.3, 110.6, 111.8, 121.2], "iao_charge": 1.3, "iao_charge_in_the_clean_stack": 1.74}], "distances_across_the_defect_angstrom": {"Si178–Si176": 2.43}, "new_bonds_angstrom": {"Si176–Si178": 2.43}, "largest_move_of_a_host_atom_angstrom": {"within 5 Å": 0.45, "beyond": 0.12}, "included_correction_for_periodic_images_eV": 0.0}], "higher_forms_with_the_passivant": {"charge +1": {"r²SCAN": [{"eV_higher": 0.64, "net_spin_moment_mu_B": 0, "new_bonds_angstrom": {"Si106–O199": 1.96, "Si115–F237": 1.61, "Si176–Si178": 2.41}, "broken_bonds_angstrom": {"Si106–Si115": 2.95}}]}, "charge 0": {"r²SCAN": [{"eV_higher": 0.32, "net_spin_moment_mu_B": 1, "new_bonds_angstrom": {"Si178–F237": 1.6}}, {"eV_higher": 0.37, "net_spin_moment_mu_B": 1, "new_bonds_angstrom": {"Si176–F237": 1.61}}, {"eV_higher": 0.45, "net_spin_moment_mu_B": 1, "new_bonds_angstrom": {"Si178–F237": 1.62}}, {"eV_higher": 1.33, "net_spin_moment_mu_B": 1, "new_bonds_angstrom": {"Si176–F237": 1.6}}]}, "charge −1": {"r²SCAN": [{"eV_higher": 0.07, "net_spin_moment_mu_B": 0, "new_bonds_angstrom": {"Si157–F237": 1.74, "Si176–Si178": 2.42}}, {"eV_higher": 0.22, "net_spin_moment_mu_B": 0, "new_bonds_angstrom": {"Si176–Si178": 2.43, "Si178–F237": 1.73}}, {"eV_higher": 0.34, "net_spin_moment_mu_B": 0, "new_bonds_angstrom": {"Si176–Si178": 2.59, "Si176–F237": 1.67}}, {"eV_higher": 1.57, "net_spin_moment_mu_B": 0, "new_bonds_angstrom": {"Si178–F237": 1.58}}]}}, "run_times": ["r²SCAN relaxation in our DFT code, 21 runs (235 to 237 atoms): 57 to 553 s each on 16 vCPUs (AMD EPYC, AMD EPYC 9755, AMD EPYC 9R45, Intel Xeon, Intel Xeon 6975P-C).", "search of the defect's forms with the learned potential PET-MAD, 6 runs (235 to 237 atoms): 177 to 495 s each on 16 vCPUs (AMD EPYC, Intel Xeon).", "r²SCAN single point with a search for lower states in our DFT code, 3 runs (235 to 237 atoms): 93 to 322 s each on 16 vCPUs (AMD EPYC, Intel Xeon).", "r²SCAN rough single points on the proposed forms in our DFT code, 13 runs (235 to 237 atoms): 53 to 231 s each on 16 vCPUs (AMD EPYC, AMD EPYC 9755, AMD EPYC 9R45, Intel Xeon, Intel Xeon 6975P-C).", "relaxations with a learned potential, and not DFT, 10 runs (235 to 237 atoms): 3 to 15 s each on one shared H100.", "HSE06 relaxation in our DFT code, 3 runs (235 to 237 atoms): 245 to 339 s each on 16 vCPUs (AMD EPYC, AMD EPYC 9755).", "HSE06 single point with a search for lower states in our DFT code (236 atoms): 29 s on one H200.", "HSE06 single point with a search for lower states in our DFT code, 2 runs (235 to 237 atoms): 755 to 1,132 s each on 32 vCPUs (AMD EPYC 9755, Intel Xeon).", "HISS single point with a search for lower states in our DFT code (235 atoms): 775 s on 32 vCPUs (AMD EPYC 9755).", "HISS single point with a search for lower states in our DFT code (236 atoms): 48 s on one H200.", "TASK single point with a search for lower states in our DFT code, 2 runs (235 to 236 atoms): 90 to 252 s each on 16 vCPUs (AMD EPYC, AMD EPYC 9755).", "r²SCAN relaxation in our DFT code, 19 runs (236 atoms): 10 to 32 s each on one H100.", "r²SCAN single point with a search for lower states in our DFT code, 5 runs (236 atoms): 11 to 14 s each on one H100.", "HSE06 relaxation in our DFT code, 3 runs (236 atoms): 15 to 24 s each on one H100.", "HSE06 single point with a search for lower states in our DFT code, 3 runs (236 atoms): 30 to 33 s each on one H100.", "HISS single point with a search for lower states in our DFT code, 3 runs (236 atoms): 47 to 63 s each on one H100.", "TASK single point with a search for lower states in our DFT code, 3 runs (236 atoms): 11 to 22 s each on one H100."]}